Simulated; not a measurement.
{"formula": "VCrPd14", "space_group": "P4/mmm", "property": "orbital make-up of the electronic states", "method": {"name": "r²SCAN, with Löwdin's projections of the states", "program": "our DFT code", "known_error": "In our tests on 61 crystals, our DFT code and VASP agreed within 0.05 eV on a centre and 1 point on a share nine times in ten, but another choice of orbitals often changes a share by 10 to 60% of itself, and typically moves a centre by 0.1 eV, or by 0.3 for an early metal's d and 0.7 for a metal's p."}, "notes": ["Our DFT code projects the states on free atoms' orbitals, made orthogonal by Löwdin's method, and our own script averages over energy, so counts and shares are approximate.", "A shell's centre is the mean energy of the middle 80% of its filled states, over all its element's atoms, and its marks are the means around their 10% and 90% points. Its count includes its share of the bonds, so a formally empty shell has one too.", "Energies are from the Fermi level, and states are counted down to −12 eV, or −17 for V 3d and Cr 3d. A shell may have gaps between its marks, so its centre is a mean and needn't be a level. Weight in a distant band can pull a mark far out, and the centre too.", "Densities of states are of both spins, and are converged to about 5%, except beside narrow peaks and in dips. Those at the Fermi level are averaged over about 0.1 eV, so beside a steep edge they take in its tail.", "The rest of the states lies in shells that aren't named, such as most elements' outer s, or in no orbital, as between the atoms. Most metals' empty p shells aren't projected on, so their neighbours' counts and shares take in part of that weight.", "The remaining notes are on the crystal's structure and ground state.", "r²SCAN puts the magnetic metals Cr, Fe and Co too low in energy beside many of their compounds, so one that has been made can seem unstable, most of all where that element is among its competing phases.", "r²SCAN can give a metal moments that are too large, or that the real one lacks, and can choose the wrong order."], "structure": {"cell": {"a": 5.493, "c": 7.817}, "sites": [["V", "1a", 0, 0, 0], ["Cr", "1c", 0.5, 0.5, 0], ["Pd", "1b", 0, 0, 0.5], ["Pd", "1d", 0.5, 0.5, 0.5], ["Pd", "2e", 0, 0.5, 0.5], ["Pd", "2f", 0, 0.5, 0], ["Pd", "8r", 0.2486, 0.2486, 0.2425]], "relaxed_in": "r²SCAN", "starting_structure": "a calculated one from the Alexandria database"}, "values": {"filled_shells": {"V 3d": {"electrons_per_atom": 3.6, "centre_eV": -2.09, "lower_mark_eV": -4.7, "upper_mark_eV": -0.2}, "Cr 3d": {"electrons_per_atom": 4.8, "centre_eV": -1.83, "lower_mark_eV": -4.4, "upper_mark_eV": -0.3}, "Pd 4d": {"electrons_per_atom": 9.3, "centre_eV": -2.7, "lower_mark_eV": -4.7, "upper_mark_eV": -0.6}}, "states_at_the_fermi_level_per_eV_per_atom": 1.23, "mean_states_per_eV_per_atom_in_ranges_from_the_fermi_level": {"−1.5 to 0 eV": 1.59, "−0.3 to 0 eV": 1.62, "0 to 0.3 eV": 0.94, "0 to 1.5 eV": 0.55}, "shares_at_the_fermi_level_percent": {"Pd 4d": 76, "V 3d": 10, "Cr 3d": 7, "the rest": 7}, "states_at_the_fermi_level_per_eV_per_atom_of_its_element": {"V 3d": 1.88, "Cr 3d": 1.48, "Pd 4d": 1.07}}, "ground_state": {"method": "r²SCAN", "program": "our DFT code", "energy_above_hull_meV_per_atom": 11, "magnetic_order": "antiferromagnetic"}, "notes_on_the_results": {"notes": ["Within 1.5 eV of the Fermi level the density of states, per eV and atom and averaged over about 0.1 eV, is highest (1.92) at the lower end of that range. Within 1.5 eV of the Fermi level it is lowest (0.30) at +1.00 eV."]}, "run_times": {"this_property": ["Our DFT code, r²SCAN single point with density of states (32 atoms, 147 k-points, 720-point k-mesh for the density of states, spin-polarised): 1.9 min on 16 vCPUs (AMD EPYC)."]}}